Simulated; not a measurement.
{"formula": "NdYbS3", "space_group": "Cmcm", "property": "lattice thermal conductivity", "of": {"temperature_K": 600}, "method": {"name": "the phonons' Boltzmann equation with three-phonon, four-phonon and isotope scattering but none by electrons or spins, and wave-like tunnelling between branches, on forces from r²SCAN", "program": "Our DFT code, phono3py 4.13 and FourPhonon 1.3, with our own scripts for the force constants", "known_error": "In our test on six metals, against the lattice's part in published calculations that have the electrons' scattering, three came within 15% and three were about 2 to 4 times too high, and four carbides and nitrides that we checked for their high values were 4 to 9 times too high."}, "notes": ["The crystal is taken as perfectly ordered, and any mixing of its elements on one kind of site, as in a solid solution, would usually lower the conductivity, and greatly if their masses differ widely.", "The conductivity is a mean over directions, for the perfect lattice as it is at 0 K, whether or not that survives to this temperature.", "The force constants were fitted to the forces in 64 randomly displaced supercells, without the long-range forces of Born charges, which need a gap.", "In r²SCAN the crystal has no gap, or one of under 0.1 eV. Heat that electrons carry, which is most of a good metal's, is left out, and so is their scattering of phonons. In our test, InAs, InSb and black phosphorus, whose calculated gaps are under 0.1 eV, came within 13% of their measured conductivities. Cu, TiC and θ-TaN came within 15% of the lattice's part in published calculations that have that scattering, but W was 4 times as high. Al was about 2 to 3.5 times as high as published even without it. TiN, HfN, TaC and NbC, which were checked for their high values, were 4 to 9 times as high as published lattice parts.", "The strongest bonds set the cubic forces' share, which says little of a loosely held atom.", "The carriers' medians are weighted by the heat that each mode carries, and that of the free path needn't be the product of the other two. These medians follow whichever modes still carry the heat, so more scattering can raise them.", "The carriers' speed along a direction is only its part that way, and the figures that name no direction are of the mean.", "Branches are counted from the lowest at each wavevector.", "The phonons' mesh has 1,050 wavevectors, and a listed mode's share of the heat is that of all its equivalent wavevectors together. The modes nearest Γ also stand for the longer waves that the mesh misses, so their shares, and those of the lowest frequencies, depend on the mesh. The four-phonon rates are sampled at random, so the lifetime and share of a mode that is scattered mostly that way can be far off.", "Tunnelling between branches is in the conductivity, and is left out of the shares of the heat and of the medians.", "The 4f levels of Nd, which scatter phonons and hold heat in a real crystal, are left out.", "An element's sites are numbered in the order in which the structure lists them.", "The heat capacity and the diffusivity too are the vibrations' alone.", "The supercells' electrons are smeared by 0.2 eV, which weakens any anomaly that comes from the Fermi surface.", "Wavevectors q are in the reciprocal axes of the conventional cell. After ≡ comes the shortest equivalent one.", "Our tests of these vibrations against measurement had no crystal with a partly filled 4f shell in the core.", "The values leave out spin–orbit coupling.", "The remaining notes are on the crystal's structure and ground state.", "Nd is calculated as trivalent, with its 4f electrons held in the core, so their moment and levels are left out. Its PAW file is pslibrary's, regenerated with an added f projector that was set by agreement with VASP.", "r²SCAN binds trivalent Yb too weakly, by about 0.6 eV for each Yb atom beyond its usual error, and divalent YbCl₂ by 0.4, in our tests against measurement. It also puts Yb's filled 4f levels too high, which narrows the gap of a compound of divalent Yb or closes it.", "The ground state's values with spin–orbit coupling are our DFT code's without it, plus the changes that VASP finds in r²SCAN, since our DFT code can't add it with our PAW files that hold 4f electrons in the core.", "r²SCAN can give a metal moments that are too large, or that the real one lacks, and can choose the wrong order."], "caution": "Some of these results are doubtful; see the notes after them.", "values": {"conductivity_W_per_m_K": 1.2, "conductivity_by_axis_W_per_m_K": {"a": 1.9, "b": 0.95, "c": 0.87}, "isotopically_pure_conductivity_W_per_m_K": 1.2, "conductivity_in_100_nm_grains_W_per_m_K": 1.0, "conductivity_by_axis_within_one_100_nm_grain_W_per_m_K": {"a": 1.6, "b": 0.73, "c": 0.77}, "frequency_below_which_heat_is_carried_in_100_nm_grains_cm-1": {"50%": 60, "90%": 142}, "percent_of_heat_by_the_lowest_three_branches_in_100_nm_grains": 52, "lattice_thermal_diffusivity_mm2_per_s": 0.71, "isochoric_heat_capacity_MJ_per_m3_K": 1.75, "heat_carriers": {"median_free_path_nm": 7.5, "median_speed_km_per_s": 2.0, "median_lifetime_ps": 3.7, "percent_of_heat_capacity_that_carries_half_the_heat": 1.5}, "heat_carriers_along_the_best_direction": {"median_speed_km_per_s": 1.7, "median_lifetime_ps": 3.5, "percent_of_heat_capacity_that_carries_half_the_heat": 1.3}, "heat_carriers_along_the_worst_direction": {"median_speed_km_per_s": 1.2, "median_lifetime_ps": 3.2, "percent_of_heat_capacity_that_carries_half_the_heat": 1.2}, "frequency_below_which_heat_is_carried_cm-1": {"50%": 49, "90%": 130}, "percent_of_heat_by_frequency_cm-1": {"0 to 25": 20, "25 to 50": 30, "50 to 75": 17, "75 to 100": 14, "100 to 125": 7, "125 to 150": 4, "150 to 175": 1, "175 to 200": 1, "200 to 225": 2, "over 225": 4}, "percent_of_heat_by_branch": {"1": 16, "2": 21, "3": 24, "4": 4, "5": 7, "6": 4, "7 to 30": 26}, "modes_that_carry_the_most_heat": [{"branch": 3, "at": "q = (0, 1/5, 0)", "equivalent_wavevectors": 2, "frequency_cm-1": 21, "speed_km_per_s": 3.9, "lifetime_ps": 53, "percent_of_heat": 4.7}, {"branch": 3, "at": "q = (1/15, 0, 0)", "equivalent_wavevectors": 2, "frequency_cm-1": 29, "speed_km_per_s": 5.0, "lifetime_ps": 28, "percent_of_heat": 4.3}, {"branch": 2, "at": "q = (1/15, 1/5, 0)", "equivalent_wavevectors": 4, "frequency_cm-1": 20, "speed_km_per_s": 2.5, "lifetime_ps": 55, "percent_of_heat": 3.4}, {"branch": 3, "at": "q = (1/15, 0, 1/7)", "equivalent_wavevectors": 4, "frequency_cm-1": 35, "speed_km_per_s": 4.5, "lifetime_ps": 11, "percent_of_heat": 2.2}, {"branch": 3, "at": "q = (1/15, 1/5, 0)", "equivalent_wavevectors": 4, "frequency_cm-1": 36, "speed_km_per_s": 4.5, "lifetime_ps": 10, "percent_of_heat": 2.1}, {"branch": 2, "at": "q = (1/15, 0, 1/7)", "equivalent_wavevectors": 4, "frequency_cm-1": 21, "speed_km_per_s": 2.7, "lifetime_ps": 21, "percent_of_heat": 1.5}, {"branch": 3, "at": "q = (0, 0, 1/7)", "equivalent_wavevectors": 2, "frequency_cm-1": 22, "speed_km_per_s": 4.3, "lifetime_ps": 15, "percent_of_heat": 1.4}, {"branch": 3, "at": "q = (1/15, 1/5, 1/7)", "equivalent_wavevectors": 8, "frequency_cm-1": 41, "speed_km_per_s": 4.1, "lifetime_ps": 4.5, "percent_of_heat": 1.3}], "heat_capacity_weighted_anharmonic_linewidth_percent_of_frequency": 4.3, "cubic_forces_at_classical_thermal_displacements_percent_of_harmonic": 26, "four_phonon_percent_of_heat_carrying_phonons_scattering": 20, "tunnelling_percent_of_conductivity": 11}, "structure": {"cell": {"a": 3.894, "b": 12.595, "c": 9.509}, "sites": [["Nd", "4c", 0, 0.2526, 0.25], ["Yb", "4a", 0, 0, 0], ["S", "4c", 0, 0.9128, 0.25], ["S", "8f", 0, 0.3569, 0.5654]], "relaxed_in": "r²SCAN", "starting_structure": "a calculated one from the Materials Project"}, "ground_state": {"method": "r²SCAN", "program": "our DFT code", "energy_above_hull_meV_per_atom": 19, "magnetic_order_without_the_4f_moments_of_Nd": "antiferromagnetic"}, "notes_on_the_results": {"notes": ["The forces are those of the antiferromagnetic state that was calculated, at 0 K. Its spins then have less symmetry than the crystal, so the fit averages the force constants over their domains, and misses the harmonic forces by 1.6%. Heat that the spins carry is left out, and so is their scattering of phonons. That scattering would lower the lattice's part, above all where the spins are disordered.", "The conductivity would be 25% higher without four-phonon scattering, and 2% lower in the relaxation-time approximation.", "Our own correction for the longest sound waves, which phono3py's mesh samples poorly, gives 10% of the conductivity.", "The grains' walls are taken to scatter every phonon. The conductivity in grains includes 0.14 W/(m K) of tunnelling, which was calculated again with the walls' scattering added to the modes' widths. The values by axis within one grain include tunnelling.", "Tunnelling isn't calculated again for the mean values without four-phonon scattering and with one isotope of each element, but is held at 0.14 W/(m K).", "By the fitted force constants, the lowest optical mode at Γ is 58 cm⁻¹, moving the atoms mostly along a, with 90% of its kinetic energy on Yb and 10% on S (10% on S2); and the lowest mode of the waves that double the cell, at the zone-boundary point q = (1, 0, 0) ≡ (0, 1, 0), is 34 cm⁻¹, moving the atoms mostly along c, with 44% of its kinetic energy on Yb, 38% on Nd and 19% on S (16% on S2). Under 40 cm⁻¹ the fit can be off by tens of cm⁻¹, and can hide a weak instability. A mode can be low because its atoms are heavy, so these shares needn't show which atom is held most loosely.", "At 600 K its phonons are strongly damped. Heat then also shifts their frequencies, which is left out, and can change the value by a third or more.", "The fitted force constants give no imaginary phonon.", "Its stability wasn't tested further by a spectrum from frozen waves.", "The remaining notes are on the crystal's structure and ground state.", "With an open 4f shell on Yb, the crystal may really have a gap: in our tests r²SCAN left none in NaYbS₂, to which HSE06 gave 2.2 eV.", "Spin–orbit coupling takes the ground state's density of states at the Fermi level from 0.16 to 0.24 per eV per atom."]}, "run_times": {"this_property": ["Drawing of randomly displaced supercells: 1 s on 4 vCPUs (AMD EPYC).", "Our DFT code, r²SCAN single point, 67 runs (spin-polarised): from 2.2 min (60 atoms, 18 k-points) to 16 min (100 atoms, 18 k-points) on 16 vCPUs (AMD EPYC), summing to 6.5 h.", "Our DFT code, r²SCAN single point (100 atoms, 40 k-points, spin-polarised): 13 min on 32 vCPUs (AMD EPYC).", "phono3py and FourPhonon, phonon Boltzmann transport with three-phonon scattering and randomly sampled four-phonon processes, after a fit of force constants to given forces (10 atoms, 1,050 three-phonon q-points): 3.8 min on 16 vCPUs (AMD EPYC).", "Together these used 112 vCPU-hours."]}}